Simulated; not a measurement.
{"formula": "Sr4CoSbO8", "space_group": "Cmmm", "property": "band gap", "method": {"name": "HSE06, without phonons or spin–orbit coupling, but for the values that name the coupling", "program": "dft", "known_error": "In our tests on 44 magnetic insulators of 3d metals, HSE06 missed the measured gap, mostly an edge of absorption, by 0.7 eV on average, and was usually too wide."}, "notes": ["Whether the gap is direct is judged in the zone of the magnetic cell, which is twice as large as the crystal's primitive cell and folds its bands.", "Excitations within a partly filled d shell can absorb light far below this gap.", "That is with the moments along c, and is only an estimate, since a magnet's band edges may be other states in the two methods.", "The remaining notes are on the crystal's structure and ground state.", "r²SCAN+U can choose the wrong magnetic order, or give one to a crystal that really has none."], "values": {"band_gap_eV": 3.11, "gap_type": "indirect", "least_direct_gap_eV": 3.19, "band_gap_with_spin_orbit_eV": 3.1, "sizes_of_the_largest_moments_within_atomic_spheres_μB": {"Co": 3.06, "O": 0.2}}, "structure": {"cell": {"a": 5.641, "b": 12.405, "c": 5.635}, "sites": [["Sr", "4i", 0, 0.3553, 0], ["Sr", "4j", 0, 0.142, 0.5], ["Co", "2a", 0, 0, 0], ["Sb", "2c", 0.5, 0, 0.5], ["O", "4i", 0, 0.1568, 0], ["O", "4j", 0, 0.3383, 0.5], ["O", "8o", 0.2547, 0, 0.2549]], "relaxed_in": "r²SCAN+U (U = 2.3 eV on Co)", "starting_structure": "a calculated one, made by putting other elements into a structure from the Materials Project or the Crystallography Open Database and relaxing it with the learned potential PET-OMat"}, "ground_state": {"method": "r²SCAN+U", "program": "dft", "energy_above_hull_meV_per_atom": 0, "band_gap_eV": 1.82, "band_gap_with_spin_orbit_eV": 1.81, "magnetic_order": "antiferromagnetic", "kind_of_order_is_decided_in_this_method": false}, "notes_on_the_results": {"notes": ["The gap with spin–orbit coupling is HSE06's, less the 0.01 eV that the coupling takes from the gap in r²SCAN+U on this structure."]}, "run_times": {"this_property": ["HSE06 single point with band energies (28 atoms, 18 k-points, bands at 5 k-points, spin-polarised): 73 s on 16 vCPUs (AMD EPYC)."]}}